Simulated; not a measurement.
{"property": "migration barrier of a dopant or an impurity", "host": "GaAs", "host_structure": "zinc-blende", "guest": "Ge", "defect": "interstitial Ge", "charge": 0, "unpaired_electrons": 0, "choice_of_charge": "A rough first look in r²SCAN tried the charges +4, +2 and 0, and set aside +4, for which it had no lowest form that held its carriers. This one was taken as the lowest of the rest over part of the gap. It needn't be the stable one at a given Fermi level.", "definition": "The highest point of the lowest path that was found on which the guest can travel without end in at least one direction, counted from the defect's lowest form (a form is a relaxed local minimum), at a fixed charge and spin. As for diffusion in equilibrium, the path needn't pass through that form, though a guest that starts there has to get out of it first. The guest may take a host atom's site while that atom stays beside it (within 3.3 Å for the lowest form, unless the path has a lower one, and about 4.7 Å on the way, or 0.3 Å more in the larger cell). It leaves out the energy to form the defect, and any trapping at others.", "method": "Plane-wave PAW DFT in our DFT code, on the host's r²SCAN lattice, with the supercell fixed and all atoms free. Forms were relaxed from many starts and joined by climbing-image elastic bands, in r²SCAN at 420 eV, in 64 sites with 2×2×2 k-points. The search then went on from its low forms and hops in 216 sites with one mean-value k-point. In all it took 176 relaxations and 118 bands in r²SCAN. r²SCAN's barrier is from single points on the deciding structures, at 520 eV with 2×2×2 k-points. HSE06's adds to each of those the change from r²SCAN to HSE06 in the 64-site cell, where both relaxed the forms and the bands. HSE06 had no search of its own. The barrier has no spin polarisation. Single points at 420 eV, with the searches' k-points, then tested the lowest form and the highest saddle against r²SCAN's triplet and, if that lay under 2.5 eV above, against a start with opposite spins. Warnings about magnetism can come from those. There is no zero-point, thermal, spin–orbit or added dispersion term.", "known_errors": "Against measured barriers of interstitials, r²SCAN missed 13 in covalent semiconductors, mostly silicon, by 0.11 eV on average (at worst 0.75 too low); 5 of H, Li and He in TiO₂, SnO₂ and In₂O₃ by 0.42 eV on average (at worst 1.15 too low); and 10 loosely measured ones, most in nitrides, by 0.43 eV on average (at worst 1.15 too low). HSE06 did about as well. None was of a halogen or in HfO₂, ZrO₂ or Al₂O₃, and a measured barrier can include trapping or be along a harder direction. The search can miss a lower form or path. A second one, with other random starts and twice the effort, moved 3 of 97 barriers by over 0.1 eV. VASP, on the same structures, came within 0.02 eV of 18 r²SCAN barriers of closed-shell defects in hosts with a gap, on average, and 0.11 at worst.", "migration_barrier_eV": {"r2SCAN": 0.77, "HSE06": 0.8}, "r2SCAN_barrier_is_for_travel": "in all three dimensions", "directions": {"about": "These are r²SCAN's as relaxed, and those by extent count from form A. Directions and planes are in the conventional cell, and stand for their equivalents, which together may span more dimensions than one path does. All but the lowest had a lighter search, and so are upper bounds.", "r2SCAN_barriers_by_extent_of_travel_eV": {"in all three dimensions": 0.77}}, "path": {"about": "Structures and energies here are r²SCAN's as relaxed, before the final single points, and energies count from form A. A letter stands for all of a form's copies by symmetry, and a hop may be taken either way. Up to five of the lowest forms are listed, with those on the path. Other atoms than those named may lie well off their sites.", "forms": {"A": {"r2SCAN_energy_eV": 0.0, "is": "Ge on a site of As, with a displaced As atom 2.5 Å from it. Nearest to the guest are 3 Ga at 2.39 to 2.45 Å and 1 As at 2.45 Å."}, "B": {"r2SCAN_energy_eV": 0.23, "is": "Ge between the sites. Nearest to the guest are 1 Ga at 2.29 Å and 2 As at 2.46 to 2.50 Å."}, "C": {"r2SCAN_energy_eV": 0.23, "is": "Ge 0.8 Å from a site of As, with a displaced As atom 2.3 Å from it. Nearest to the guest are 1 As at 2.28 Å and 2 Ga at 2.36 to 2.37 Å."}, "D": {"r2SCAN_energy_eV": 0.36, "is": "Ge between the sites. Nearest to the guest are 1 Ga at 2.39 Å, 1 As at 2.41 Å, 2 Ga at 2.78 Å and 2 As at 2.95 to 2.97 Å."}, "E": {"r2SCAN_energy_eV": 0.42, "is": "Ge on a site of As, with a displaced As atom 2.7 Å from it. Nearest to the guest are 4 Ga at 2.44 to 2.59 Å and 1 As at 2.66 Å."}}, "hops": [{"hop": 1, "between": ["C", "A"], "largest_moves": "As by 1.2 Å and Ge by 0.8 Å", "r2SCAN_energies_along_it_eV": [0.23, 0.31, 0.23, 0.06, 0.01]}, {"hop": 2, "between": ["C", "B"], "largest_moves": "Ge by 1.6 Å and As by 1.3 Å", "r2SCAN_energies_along_it_eV": [0.27, 0.38, 0.33, 0.3, 0.23, 0.21]}, {"hop": 3, "between": ["D", "A"], "largest_moves": "As by 1.6 Å and Ge by 1.4 Å", "r2SCAN_energies_along_it_eV": [0.36, 0.5, 0.31, 0.28, 0.31, 0.14, 0.0]}, {"hop": 4, "between": ["D", "D"], "largest_moves": "As by 1.9 Å", "r2SCAN_energies_along_it_eV": [0.38, 0.5, 0.69, 0.77, 0.77, 0.75, 0.65, 0.46, 0.38], "is_the_highest": true}], "a_sequence_of_hops_that_repeats": [1, 2, 2, 1, 3, 4, 3], "at_the_highest_saddle": "Nearest to the guest are 3 Ga at 2.44 to 2.64 Å and 3 As at 2.48 to 2.66 Å."}, "r2SCAN_as_relaxed_by_sites_in_the_supercell_eV": {"64": 0.57, "216": 0.77, "64, for the larger cell's form and saddle": 0.69}, "structures": {"about": "The cells are the host's r²SCAN ones. The atoms are those within 4.5 Å of the guest, in Å from it, as r²SCAN relaxed them. The saddle needn't lie beside the lowest form.", "space_group": "F-43m (216)", "conventional_cell_ang": [[5.667, 0.0, 0.0], [0.0, 5.667, 0.0], [0.0, 0.0, 5.667]], "supercell_ang": [[0.0, 0.0, 17.001], [17.001, 0.0, 0.0], [0.0, 17.001, 0.0]], "lowest_form": ["Ge 0.00 0.00 0.00", "Ga -1.50 -1.38 1.25", "Ga 1.46 1.44 1.30", "As -0.93 2.23 -0.43", "Ga 1.28 -1.22 -1.70", "Ga -1.33 1.49 -2.56", "As -0.04 -2.78 2.63", "As 2.74 -2.68 -0.28", "As -2.89 0.06 2.67", "As 2.89 0.06 2.69", "As -0.01 2.94 2.66", "As -2.88 -2.77 -0.22", "As 2.78 2.89 -0.22", "As -0.04 -2.75 -3.10", "As 2.81 0.09 -3.12", "As -3.10 3.06 0.13", "As -2.96 -0.04 -3.28", "Ga 1.39 -1.35 4.03"], "highest_saddle": ["Ge 0.00 0.00 0.00", "Ga 0.38 -2.39 0.29", "As -1.02 -0.76 2.13", "As 2.14 -0.79 -1.08", "Ga -2.49 0.66 0.42", "Ga 0.48 0.66 -2.51", "As -1.03 2.20 -1.07", "As 1.84 2.01 1.81", "Ga 3.40 0.67 0.42", "Ga 0.46 0.68 3.39", "Ga 0.45 3.49 0.41", "Ga -2.35 -2.18 -2.40", "As -3.82 -0.79 -1.00", "As -0.95 -0.79 -3.85", "As -1.02 -3.77 -1.08", "As 1.87 -3.61 1.82"]}, "warnings_in_any_run_including_those_set_aside": {"cutoff_below_recommended": "The cutoff of 420 eV is below the recommended 500 eV.", "neb_end_point": "The last end point has a residual force of 0.0729 eV/Å, so the barrier from this end point is underestimated.", "lost_moment": "An atom or the cell lost its initial magnetic moment."}, "run_times": ["a first look at one charge, with several r²SCAN relaxations side by side, in our DFT code (65 atoms): 604 s on 16 vCPUs (AMD EPYC).", "a stretch of the search, which is many r²SCAN relaxations and elastic bands, in our DFT code, 9 runs (65 atoms): 1,286 to 6,902 s each on 16 vCPUs (AMD EPYC).", "r²SCAN single point, in our DFT code, 2 runs (65 atoms): 69 to 76 s each on 16 vCPUs (AMD EPYC).", "a stretch of the search, which is many r²SCAN relaxations and elastic bands, in our DFT code, 5 runs (217 atoms): 785 to 7,790 s each on 32 vCPUs (AMD EPYC).", "r²SCAN single point, at the higher cutoff and on the finer mesh, in our DFT code, 4 runs (217 atoms): 550 to 718 s each on 16 vCPUs (AMD EPYC).", "relaxations in r²SCAN and then in HSE06, in our DFT code (65 atoms): 390 s on 16 vCPUs (AMD EPYC).", "elastic bands in r²SCAN and then in HSE06, with their ends' relaxations, in our DFT code, 3 runs (65 atoms): 1,668 to 2,856 s each on 16 vCPUs (AMD EPYC).", "elastic bands in r²SCAN and then in HSE06, with their ends' relaxations, in our DFT code, 2 runs (65 atoms): 1,740 to 2,135 s each on 32 vCPUs (AMD EPYC).", "HSE06 single point, in our DFT code (65 atoms): 242 s on 16 vCPUs (AMD EPYC).", "r²SCAN single points that test a closed shell against spin-polarised states, in our DFT code (217 atoms): 653 s on 32 vCPUs (AMD EPYC).", "r²SCAN and HSE06 single points that test a closed shell against spin-polarised states, in our DFT code, 2 runs (65 atoms): 1,345 to 1,629 s each on 16 vCPUs (AMD EPYC)."]}